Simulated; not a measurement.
{"formula": "C13H18BF4NO2", "space_group": "P2_1", "property": "refractive index and optical absorption", "method": {"name": "r²SCAN+rVV10 by independent particles, moved to HSE06's gap, without excitons, local fields, phonons or spin–orbit coupling", "program": "dft", "known_error": "In our tests on three crystals of molecules or rare-gas atoms the refractive index was 6 to 9% too high, partly because their relaxed cells are denser than the measured ones."}, "notes": ["Local fields, which are strong in a molecule or a molecular ion, would lower the index most along its bonds, and can halve the birefringence, though they hardly changed a carbonate's.", "The onsets rest on HSE06's gap, which is too narrow in such crystals, and leave out excitons, which lower a real edge and so take back much of that error, or reverse it. In our two tests, that gap lay 0.3 and 0.4 eV above the measured edge of absorption.", "Coordinates of k are in the reciprocal axes of the conventional cell.", "The remaining notes are on the crystal's structure and ground state.", "In a crystal of molecules, the gap in r²SCAN+rVV10 was typically 35 to 45% narrower than by G₀W₀ in our tests."], "structure": {"cell": {"a": 5.472, "b": 7.37, "c": 17.045, "beta": 90.89}, "sites": [["C", "2a", 0.0242, 0, 0.2865], ["C", "2a", 0.0001, 0.7884, 0.9445], ["C", "2a", 0.0097, 0.2841, 0.3479], ["C", "2a", -0.0013, 0.7352, 0.8663], ["C", "2a", 0.0697, 0.088, 0.3667], ["C", "2a", 0.1959, 0.743, 0.9937], ["C", "2a", 0.1933, 0.6369, 0.8355], ["C", "2a", 0.2049, 0.5959, 0.7491], ["C", "2a", 0.2322, 0.7714, 0.6969], ["C", "2a", 0.291, 0.945, 0.7393], ["C", "2a", 0.3882, 0.6413, 0.9643], ["C", "2a", 0.386, 0.5889, 0.8859], ["C", "2a", 0.417, 0.6091, 0.1881], ["H", "2a", 0.0026, 0.354, 0.7103], ["H", "2a", 0.0416, 1.0364, 0.599], ["H", "2a", 0.0588, 0.5351, 0.5903], ["H", "2a", 0.1511, 0.3663, 0.0328], ["H", "2a", 0.137, 0.8645, 0.5445], ["H", "2a", 0.155, 0.2725, 0.1713], ["H", "2a", 0.1491, 0.3431, 0.3105], ["H", "2a", 0.1602, 0.4058, 0.4473], ["H", "2a", 0.182, 0.0251, 0.2494], ["H", "2a", 0.1964, 0.7864, 0.0545], ["H", "2a", 0.2547, 0.0675, 0.3893], ["H", "2a", 0.2325, 0.5857, 0.1659], ["H", "2a", 0.3791, 0.7462, 0.6555], ["H", "2a", 0.3645, 0.511, 0.7391], ["H", "2a", 0.4206, 0.7216, 0.2295], ["H", "2a", 0.456, 0.1346, 0.8593], ["H", "2a", 0.461, 0.0128, 0.137], ["H", "2a", 0.4587, 0.1028, 0.9981], ["B", "2a", 0.4986, 0.1994, 0.5722], ["O", "2a", 0.1515, 0.0725, 0.7433], ["O", "2a", 0.4854, 0.4443, 0.2285], ["N", "2a", 0.0038, 0.9061, 0.5825], ["F", "2a", 0.2804, 0.2294, 0.5296], ["F", "2a", 0.2985, 0.7319, 0.476], ["F", "2a", 0.4921, 0.5154, 0.4056], ["F", "2a", 0.4931, 0.81, 0.3624]], "relaxed_in": "r²SCAN+rVV10", "starting_structure": "a measured one from the Crystallography Open Database"}, "values": {"refractive_index_at_long_wavelengths": 1.61, "electronic_permittivity": 2.58, "refractive_index_at_589_nm": 1.63, "refractive_index_at_589_nm_by_polarisation": {"along b": 1.57, "at 33° from a": 1.62, "at 34° from c": 1.69}, "birefringence_at_long_wavelengths": 0.099, "birefringence_at_589_nm": 0.112, "abbe_number": 37, "onset_of_direct_absorption_at_1_per_μm_eV": 5.4, "onset_above_band_gap_eV": 0.03, "onset_of_direct_absorption_at_10_per_μm_eV": 5.53, "direct_absorption_at_589_nm_per_μm": 0, "efficiency_of_an_ideal_solar_cell_0.5_μm_thick_by_direct_absorption_percent": 0.0}, "ground_state": {"method": "r²SCAN+rVV10", "program": "dft", "energy_above_hull_meV_per_atom": 127, "magnetic_order": "none"}, "notes_on_the_results": {"notes": ["Every transition is moved up by 0.79 eV, which makes the least direct gap 5.40 eV, as in HSE06. The band gap in HSE06 is 5.37 eV, and without phonons nothing is absorbed between the two.", "The transition across r²SCAN+rVV10's least direct gap, at the zone-boundary point k = (0, 0, 0.5), is allowed: its Kane energy 2|p|²/m is 1.03 eV, as a mean over polarisations.", "Some polarisation reaches 1 per μm at 5.40 eV, and at 5.49 eV all of them do, a spread of 0.09 eV. The first polarisation lies at 14° from a and the last along b, 90° apart.", "Up to 12 eV, the mean ε₂, smoothed by 0.1 eV, has peaks of 3.8 at 5.9 eV, 0.89 at 7.7 eV and 1.1 at 9.8 eV.", "The remaining notes are on the crystal's structure and ground state.", "Its volume ends 5% smaller than in the measured structure from which it began. The calculation leaves out thermal and zero-point expansion."]}, "run_times": {"this_property": ["HSE06 single point with band energies (78 atoms, 8 k-points, bands at 4 k-points): 94 s on 16 vCPUs (Intel Xeon).", "r²SCAN+rVV10 single point with independent-particle optics (78 atoms, 24 k-points, 12-point k-mesh for the optics, 293 bands, k·p interpolation between the k-points): 28 s on 16 vCPUs (AMD EPYC).", "r²SCAN+rVV10 single point with independent-particle optics (78 atoms, 24 k-points, 1 k-point for the optics, 121 empty bands): 22 s on 16 vCPUs (AMD EPYC).", "Together these used 38 vCPU-minutes."]}}